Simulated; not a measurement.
{"formula": "AuAsTe4", "space_group": "C2/m", "property": "optical response and colour of a metal", "method": {"name": "r²SCAN+rVV10", "program": "dft", "known_error": "In our tests on 21 metals, its reflectance near 633 nm missed the measured one by 4 percentage points in the median, but by 19 to 28 in copper, TiN and AuAl₂, and in an earlier test by 38 in VN."}, "notes": ["The spectrum is that of independent particles, without local fields or spin–orbit coupling. The free electrons' damping isn't calculated, but taken as 0.1 eV. The transitions between bands are smeared by 0.1 eV, and their lifetimes, which would smooth peaks and dips, are left out.", "A reflectance is a flat surface's at normal incidence, and the colour is that of its mirror reflection in daylight. They and ε are means over polarisations. The film is free-standing and has that mean ε, and the sunlight is AM1.5G. The sphere is far smaller than the wavelength, and a value for a range is a mean over photon energy.", "The lowest plasmon is taken as the first energy at which ε₁ rises through zero with an ε₂ under 2, or under 5 if that zero is sharp. The strongest peak of energy loss can lie far higher. Over 8 eV ε₁ often grazes zero, so the plasmon can be many eV wide, and another zero could have counted. Its energy hasn't been tested against measurement."], "values": {"unscreened_plasma_energy_of_free_electrons_eV": 7.63, "least_unscreened_plasma_energy_over_polarisations_eV": 6.85, "polarisation_of_plasmon_and_onset": "in the direction in which the crystal conducts best", "lowest_plasmon_eV": 17.77, "interband_onset_eV": null, "reflectance_percent": {"450 nm": 80, "550 nm": 83, "633 nm": 88, "650 nm": 88}, "permittivity_at_633_nm": {"ε1": -28, "ε2": 11}, "interband_ε2": {"0.5 eV": 154, "0.75 eV": 129, "1 eV": 71, "1.25 eV": 36, "1.5 eV": 19, "2 eV": 9.9, "3 eV": 6.0, "5 eV": 2.3}, "plasmonic_quality_−ε1/ε2_at_633_nm": 2.5, "colour_CIELAB": {"L*": 93, "a*": 2, "b*": 3, "C*": 3}, "sunlight_absorbed_by_an_opaque_piece_percent": 13, "daylight_through_a_10_nm_film_percent": 23, "width_of_hyperbolic_range_eV": 0.0, "absorption_of_a_small_sphere_in_water_um2_per_um3": {"400 to 700 nm": 9.0, "700 to 1350 nm": 0.97}, "mean_interband_ε2_from_800_to_2500_nm": 78}, "structure": {"cell": {"a": 12.725, "b": 4.216, "c": 7.134, "beta": 123.71}, "sites": [["Au", "2a", 0, 0, 0], ["As", "2d", 0, 0.5, 0.5], ["Te", "4i", 0.1483, 0, 0.4748], ["Te", "4i", 0.352, 0, 0.013]], "relaxed_in": "r²SCAN+rVV10", "starting_structure": "a calculated one from the Alexandria database"}, "ground_state": {"method": "r²SCAN+rVV10", "program": "dft", "energy_above_hull_meV_per_atom": 46, "magnetic_order": "none"}, "notes_on_the_results": {"notes": ["The free electrons' plasma energy is 7.63 eV (8.4 at 9° from a, 7.6 along b and 6.8 nearly perpendicular to the ab plane). The plasmon is given for light polarised in the direction in which the crystal conducts best. That polarisation's ε₁ first rises through zero at 6.04 eV, but with an ε₂ of 2.1 that is too damped to count as a plasmon. With such a loss a zero counts only if its width is under a fifth of its energy, and this one's width is 1.63 eV. The lowest zero that is sharp, or has little loss, is the plasmon at 17.77 eV.", "Up to 8 eV, the mean ε₂ of the transitions between bands has a local peak of 5.2 at 7.1 eV. For light polarised in the direction in which the crystal conducts best, the ε₂ of the transitions between bands is already over 1 at 0.3 eV, the lowest energy that is looked at, so no onset is given. A clear window, in which it stays under 1 just above the plasmon, is looked for only where the plasmon lies under 5 eV.", "At 633 nm, depending on the polarisation, the reflectance runs from 86 to 88%, a contrast of 2 points.", "Between 0.5 and 5 eV, a small sphere of it in water absorbs with its most prominent peak at 4.82 eV, where its cross-section for each volume is 211 μm² per μm³ and ε is −3.4 + 2.0i for the polarisation that absorbs most. The sphere's plasmon needs ε₁ near −3.5 and a small ε₂.", "From 5.94 eV to 6.64 eV, ε₁ is negative for one polarisation and positive for another, and that is the widest of several such stretches. But to count as hyperbolic it has to be larger in size than ε₂ in both, and no such range is 0.05 eV wide. Within that stretch it comes nearest at 6.24 eV, where ε is −0.58 + 3.4i nearly perpendicular to the ab plane and 0.53 + 2.7i at 9° from a."]}, "run_times": {"this_property": ["r²SCAN+rVV10 single point with independent-particle optics (6 atoms, 360 k-points, 96 bands, k·p interpolation between the k-points): 1.8 min on 4 vCPUs (AMD EPYC)."]}}